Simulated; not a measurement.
{"formula": "Ca2Ag4GaAl3", "space_group": "P-4m2", "property": "relaxed structure and formation energy", "method": {"name": "r²SCAN", "program": "dft", "known_error": "On alloys and other crystals with few anions or none in our tests, it missed measured formation enthalpies by 0.05 eV per atom and volumes by 1.5% on average. Its competing phases and elements may have used any of our builds. Put on one zero, their energies agreed within 0.13 meV per atom in nine of ten, but about one magnetic run in fifty ended in another state."}, "notes": ["A learned potential took the relaxation's first steps, and DFT finished it. No distortion of lower symmetry was looked for, except any that an order of spins or orbitals brings, so the crystal may be unstable against one.", "The hull is built from a list of measured and predicted phases of these elements, in the same method. Most of those were relaxed by a learned potential and then loosely by DFT, which in a few left the potential's cell as it was.", "In our tests the cohesive energies of 22 transition metals missed by 0.4 eV per atom on average, and a compound carries its elements' errors in proportion.", "The states at the Fermi level are averaged over about 0.1 eV.", "A label such as Ag1 counts that element's sites, in the structure's order.", "The formation energy is relative to fcc Ca, fcc Ag, α-Ga and fcc Al.", "Our list of phases has no other structure of this formula, so none was compared."], "values": {"formation_energy_eV_per_atom": -0.246, "energy_above_hull_meV_per_atom": 86, "cohesive_energy_eV_per_atom": 3.17, "band_gap_eV": 0.0, "states_at_fermi_level_per_eV_per_atom": 0.43, "unenhanced_sommerfeld_coefficient_mJ_per_K2_per_mol_of_atoms": 1.02, "density_g_per_cm3": 5.34, "volume_Å3_per_atom": 20.61, "magnetic_order": "none", "dimensions_of_bonding": 3, "is_polar": false, "nearest_neighbours_Å": {"Ag–Al": 2.54, "Ag–Ga": 2.64, "Ca–Ag": 3.29}, "neighbours": {"Ca": "8 Ag (4 at 3.29 and 4 at 3.53 Å), 6 Al (4 at 3.34 and 2 at 3.47 Å) and 2 Ga at 3.47 Å", "Ag1 and Ag2": "4 Al at 2.60 Å, 4 Ag at 3.06 Å and 4 Ca at 3.53 Å [distorted cuboctahedron]", "Ag3": "3 Al (1 at 2.54 and 2 at 2.64 Å), 2 Ga at 2.64 Å and 4 Ca at 3.29 Å", "Ga": "4 Ag at 2.64 Å, 4 Al at 3.06 Å and 4 Ca at 3.47 Å [distorted cuboctahedron]", "Al1": "4 Ag at 2.64 Å, 4 Ga at 3.06 Å and 4 Ca at 3.47 Å [distorted cuboctahedron]", "Al2": "5 Ag (1 at 2.54 and 4 at 2.60 Å) and 4 Ca at 3.34 Å"}, "lowest_mixture_of_other_formulas": [{"formula": "CaAg3Al2", "space_group": "Cmmm", "share_of_atoms": 0.6, "formation_energy_eV_per_atom": -0.275, "structure_is_by_analogy": true}, {"formula": "CaAg2Al3", "space_group": "P6/mmm", "share_of_atoms": 0.2, "formation_energy_eV_per_atom": -0.302, "structure_is_from": "Alexandria"}, {"formula": "CaGa2", "space_group": "P6_3/mmc", "share_of_atoms": 0.1, "formation_energy_eV_per_atom": -0.601, "structure_is_from": "the Materials Project"}, {"formula": "CaAgGa", "space_group": "Imm2", "share_of_atoms": 0.1, "formation_energy_eV_per_atom": -0.464, "structure_is_by_analogy": true}], "energy_above_that_mixture_meV_per_atom": 86}, "structure": {"cell": {"a": 4.326, "c": 11.011}, "sites": [["Ca", "2g", 0, 0.5, 0.2534], ["Ag", "1a", 0, 0, 0], ["Ag", "1b", 0.5, 0.5, 0], ["Ag", "2g", 0, 0.5, 0.6374], ["Ga", "1c", 0.5, 0.5, 0.5], ["Al", "1d", 0, 0, 0.5], ["Al", "2g", 0, 0.5, 0.8683]], "relaxed_in": "r²SCAN", "before_relaxation": {"source": "a calculated one from the Alexandria database", "space_group": "P-4m2", "cell": {"a": 4.25, "c": 11.625}, "sites": [["Ca", "2g", 0, 0.5, 0.2529], ["Ag", "1a", 0, 0, 0], ["Ag", "1b", 0.5, 0.5, 0], ["Ag", "2g", 0, 0.5, 0.6423], ["Ga", "1c", 0.5, 0.5, 0.5], ["Al", "1d", 0, 0, 0.5], ["Al", "2g", 0, 0.5, 0.8637]]}}, "notes_on_the_results": {"notes": ["No lower state came from starting with parallel spins."]}, "run_times": {"relaxation_and_ground_state": ["The learned potential PET-MAD, first guess at the structure, which DFT may not use (10 atoms): 13 s on 4 vCPUs (AMD EPYC).", "r²SCAN single point, 5 runs (10 atoms): from 9 s (144 k-points, light settings) to 16 s (384 k-points) on 4 vCPUs (AMD EPYC), summing to 68 s.", "r²SCAN relaxation, 2 runs (10 atoms): 13 s (196 k-points, 7 steps) and 14 s (384 k-points, 6 steps) on 16 vCPUs (AMD EPYC).", "r²SCAN single point with band energies (10 atoms, 256 k-points, bands at 121 k-points): 21 s on 16 vCPUs (AMD EPYC).", "Together these used 18 vCPU-minutes."]}}